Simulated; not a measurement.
{"formula": "Sr3Mn2NbO9", "space_group": "P-3m1", "property": "altermagnetism and spin splitting", "method": {"name": "r²SCAN+U (U = 1.7 eV on Mn)", "program": "dft", "known_error": "Its classing of a given order agreed with a second analysis for all 137 antiferromagnets in our tests, so it is as sure as the calculated order and structure."}, "notes": ["These values belong to the calculated collinear order, which may well not be the real one, and another order would have others.", "The remaining notes are on the crystal's structure and ground state.", "In our tests on oxides, the gap in r²SCAN with a U missed measured ones by 0.5 eV on average, and was about as often too wide as too narrow.", "r²SCAN+U can choose the wrong magnetic order, or give one to a crystal that really has none."], "caution": "The crystal's structure or ground state is in some doubt; see the notes after the results.", "structure": {"cell": {"a": 5.526, "c": 6.791}, "sites": [["Sr", "1a", 0, 0, 0], ["Sr", "2d", "1/3", "2/3", 0.3204], ["Mn", "2d", "1/3", "2/3", 0.8411], ["Nb", "1b", 0, 0, 0.5], ["O", "3e", 0.5, 0, 0], ["O", "6i", 0.1678, 0.8322, 0.6684]], "relaxed_in": "r²SCAN+U (U = 1.7 eV on Mn)", "starting_structure": "a calculated one from the Alexandria database"}, "values": {"is_altermagnet": false, "largest_spin_moment_within_a_sphere_μB": 2.98}, "ground_state": {"method": "r²SCAN+U", "program": "dft", "energy_above_hull_meV_per_atom": 0, "magnetic_order": "antiferromagnetic"}, "notes_on_the_results": {"notes": ["In the calculated order, spins are opposed in 2/3 of the Mn–Mn pairs at 3.85 Å and in 2/3 at 5.53 Å. The real crystal's pattern can be another.", "It isn't an altermagnet, since a translation takes one spin's atoms to the other's, which makes the two spins' bands the same at every k-point. None of the orders that were searched is one.", "The remaining notes are on the crystal's structure and ground state.", "In its magnetic order, a distortion strains the crystal by up to 2.5% and shifts atoms by up to 0.06 Å, which is averaged out in the structure that is given."]}}